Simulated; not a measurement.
{"material": "Au(001) on N-ended Ta₂N(−12−11) (ε-Fe₂N structure)", "family": "metal films on conducting carbides and nitrides", "design": {"metal": "Au(001)", "substrate": "Ta2N(-12-11):N"}, "interface": "Au(001) on N-ended Ta₂N(−12−11) (ε-Fe₂N structure)", "metal_structure": "fcc", "model": "A clean film on a clean face, at 0 K. It is strained to a common cell with at least six of its atoms to a layer, and never to a smaller one or a multiple of that, even where the two lattices match, so it usually meets the face at many different sites. The work of adhesion is the work to part them, or twice the metal's surface energy if that is less. The contact angle follows from it by the Young–Dupré equation.", "method": "r²SCAN+rVV10 with PAW at 450 eV, in the DFT code. The learned potential PET-MAD searched for the face's reconstruction and the film's placing, and DFT relaxed the lowest that it found, with the ceramic's lower half held and the film's outer layers rigid. There is no dipole correction. Each material's crystal and surface energy, and an insulator's band edges, were calculated once beforehand, and aren't among this design's timed runs.", "check_against_measurements": {"summary": "The work of adhesion was compared with published wetting, mostly read at second hand (Samsonov 1980, Xiao 1996, Nicholas 1998, Frage 2002, and others). Nearly all is of liquid drops, whose works were divided by 0.78, the median ratio of the liquids' measured tensions to the calculated surface energies. Only six pairs on these crystals were scored, too few for a verdict. Changes between Ag, Cu, Co and Ni on TiN were 0.89 J/m² off, against 1.68 for predicting none. The one change of substrate was 2.7 J/m² off, against a single doubtful angle for Co on ZrN, so the least change is supported only for a change of metal. On TiN and TiC, Ag, Cu, Co and Sn came out 0.5 to 1.2 J/m² too high. Pairs that reacted in the laboratory or were disputed were left out, though some are allowed here, such as Co on TiC. The angle was not scored, and the height is unchecked. Those six are all on the rock salt structure. Two that were found later, Cu on Mo₂C and Ag on Ti₂SnC, were missed by 0.1 and 0.2 J/m². The second was calculated to wet fully, so its value is just twice silver's surface energy. The other structures are unchecked, as are films of Sb, Bi and compounds.", "properties": {"work of adhesion": {"bar": "missed, with an error in a change of 1.30 J/m² where at most 0.45 was allowed, on 4 independent changes where 8 were needed", "least_change_taken_as_resolved": "1.5 J/m²"}}}, "warnings": ["This face's ending names its highest atoms, or an ionic crystal's highest cation, which needn't make up its whole outer plane."], "caution": "Some of these results are doubtful; see the notes after them.", "work_of_adhesion_J_per_m2": 2.7, "work_to_part_J_per_m2": 2.7, "work_to_part_before_sides_relax_J_per_m2": 3.27, "work_to_part_by_PET_MAD_J_per_m2": 2.2, "given_back_as_sides_relax_J_per_m2": {"film": 0.2, "ceramic": 0.37}, "contact_angle_degrees": 21, "metal_surface_energy_J_per_m2": 1.39, "ceramic_surface_energy_mean_of_both_faces_J_per_m2": 2.78, "first_layer_above_highest_ceramic_atom_angstrom": 1.53, "first_layer_to_nearest_ceramic_atom": {"Au–Ta": {"least_angstrom": 2.74, "mean_angstrom": 2.86, "film_atoms": 12, "film_atoms_near_the_least": 11, "near_means_within_angstrom": 0.35}, "Au–N": {"least_angstrom": 2.32, "mean_angstrom": 2.78, "film_atoms": 12, "film_atoms_near_the_least": 5, "near_means_within_angstrom": 0.35}}, "in_the_top_angstrom_of_a_cell_of_the_bare_face": "3 N and 2 Ta", "area_angstrom2": 102.1, "film_principal_strains": [0.0512, -0.037], "angle_as_laid_between_film_shortest_in_plane_bond_and_face_shortest_repeat_degrees": 39.3, "k_mesh": [3, 2, 1], "crystals": ["Ta₂N is indexed in P-31m, with a = 5.279 Å, c = 4.921 Å, as DFT relaxed it. It started from the Materials Project's entry mp-1079438, which PET-MAD relaxed first."], "structure_relaxed_by_PET_MAD": {"cell_angstrom": [[-5.792, 7.075, 0.0], [-8.641, -7.075, 0.0], [0.0, 0.0, 26.982]], "elements": ["Ta", "Ta", "Ta", "Ta", "Ta", "Ta", "N", "N", "N", "N", "Ta", "Ta", "Ta", "Ta", "Ta", "Ta", "N", "N", "Ta", "Ta", "Ta", "Ta", "Ta", "Ta", "N", "N", "N", "N", "Ta", "Ta", "Ta", "Ta", "Ta", "Ta", "N", "N", "Ta", "Ta", "Ta", "Ta", "Ta", "Ta", "N", "N", "N", "N", "Ta", "Ta", "Ta", "Ta", "Ta", "Ta", "N", "N", "Ta", "Ta", "Ta", "Ta", "Ta", "Ta", "N", "N", "N", "N", "Ta", "Ta", "Ta", "Ta", "Ta", "Ta", "N", "N", "Au", "Au", "Au", "Au", "Au", "Au", "Au", "Au", "Au", "Au", "Au", "Au", "Au", "Au", "Au", "Au", "Au", "Au", "Au", "Au", "Au", "Au", "Au", "Au", "Au", "Au", "Au", "Au", "Au", "Au", "Au", "Au", "Au", "Au", "Au", "Au", "Au", "Au", "Au", "Au", "Au", "Au", "Au", "Au", "Au", "Au", "Au", "Au"], "positions_angstrom": [[-5.259, 1.602, 5.676], [-12.475, 1.602, 5.676], [-8.592, -3.21, 5.649], [-7.167, 3.865, 5.649], [-10.634, -0.716, 5.649], [-3.417, -0.716, 5.649], [-8.851, -5.278, 5.5], [-7.426, 1.796, 5.5], [-12.713, -0.562, 5.501], [-5.496, -0.562, 5.501], [-4.311, 4.387, 5.88], [-5.735, -2.687, 5.88], [-2.342, 1.981, 5.88], [-9.558, 1.981, 5.88], [-7.58, -0.298, 5.95], [-6.156, 6.776, 5.95], [-9.099, -1.542, 6.813], [-7.674, 5.533, 6.813], [-10.605, -2.775, 7.81], [-9.181, 4.3, 7.81], [-8.698, -5.167, 7.843], [-7.274, 1.908, 7.843], [-12.574, -0.433, 7.844], [-5.357, -0.433, 7.844], [-4.104, 4.486, 7.971], [-5.528, -2.589, 7.971], [-2.204, 2.166, 7.97], [-9.42, 2.166, 7.97], [-2.381, 0.018, 8.198], [-9.597, 0.018, 8.198], [-6.243, 4.736, 8.197], [-7.668, -2.338, 8.197], [-4.323, 2.368, 8.208], [-11.54, 2.368, 8.208], [-5.792, 1.166, 9.18], [-7.217, -5.908, 9.18], [-7.274, -0.043, 10.165], [-0.06, -0.048, 10.153], [-3.908, 4.678, 10.174], [-5.327, -2.391, 10.175], [-1.986, 2.323, 10.163], [-9.187, 2.334, 10.182], [-2.194, 0.184, 10.366], [-9.398, 0.197, 10.386], [-6.043, 4.892, 10.385], [-7.462, -2.174, 10.375], [-6.28, 2.754, 10.515], [-7.692, -4.311, 10.49], [-4.336, 0.378, 10.504], [-11.536, 0.382, 10.496], [-9.598, -1.946, 10.596], [-8.177, 5.118, 10.621], [-11.098, -3.184, 11.544], [-3.886, -3.167, 11.572], [-3.965, 2.655, 12.419], [-5.4, -4.404, 12.417], [-2.09, 0.331, 12.527], [-9.296, 0.392, 12.565], [-5.844, 4.963, 12.561], [-7.299, -2.109, 12.552], [-6.056, 2.857, 12.68], [-7.475, -4.224, 12.635], [-4.195, 0.572, 12.667], [-11.397, 0.584, 12.64], [-11.522, -1.528, 12.842], [-4.384, -1.522, 12.881], [-9.557, -3.979, 12.815], [-8.161, 3.149, 12.914], [-6.286, 0.784, 12.96], [-13.474, 0.766, 12.919], [-7.762, -0.44, 13.503], [-0.532, -0.432, 13.493], [-14.527, 4.38, 15.17], [-11.904, 5.92, 15.18], [-9.956, 7.99, 15.369], [-17.32, 3.475, 14.809], [-12.574, 1.902, 15.421], [-10.302, 3.516, 14.885], [-8.165, 5.39, 14.851], [-15.416, 1.429, 15.056], [-16.248, 6.732, 15.274], [-14.051, 8.595, 15.199], [-11.91, 10.444, 15.372], [-18.897, 5.728, 15.104], [-16.429, 4.732, 17.345], [-14.184, 6.447, 17.294], [-12.074, 8.226, 17.315], [-9.923, 10.057, 17.362], [-14.529, 2.439, 17.44], [-12.296, 4.107, 17.294], [-10.083, 5.809, 17.287], [-8.007, 7.652, 17.376], [-12.556, -0.009, 17.459], [-10.359, 1.762, 17.302], [-8.256, 3.555, 17.301], [-6.186, 5.425, 17.31], [-14.371, 4.432, 19.432], [-12.211, 6.201, 19.432], [-10.051, 7.97, 19.432], [-16.531, 2.664, 19.432], [-12.44, 2.074, 19.432], [-10.28, 3.843, 19.432], [-8.12, 5.611, 19.432], [-14.601, 0.305, 19.432], [-16.302, 6.79, 19.432], [-14.142, 8.559, 19.432], [-11.981, 10.328, 19.432], [-18.462, 5.022, 19.432], [-16.417, 4.727, 21.482], [-14.256, 6.496, 21.482], [-12.096, 8.264, 21.482], [-9.936, 10.033, 21.482], [-14.486, 2.369, 21.482], [-12.326, 4.138, 21.482], [-10.165, 5.906, 21.482], [-8.005, 7.675, 21.482], [-12.555, 0.011, 21.482], [-10.395, 1.779, 21.482], [-8.235, 3.548, 21.482], [-6.074, 5.317, 21.482]]}, "structure_relaxed_by_DFT": {"cell_angstrom": [[-5.792, 7.075, 0.0], [-8.641, -7.075, 0.0], [0.0, 0.0, 26.982]], "elements": ["Ta", "Ta", "Ta", "Ta", "Ta", "Ta", "N", "N", "N", "N", "Ta", "Ta", "Ta", "Ta", "Ta", "Ta", "N", "N", "Ta", "Ta", "Ta", "Ta", "Ta", "Ta", "N", "N", "N", "N", "Ta", "Ta", "Ta", "Ta", "Ta", "Ta", "N", "N", "Ta", "Ta", "Ta", "Ta", "Ta", "Ta", "N", "N", "N", "N", "Ta", "Ta", "Ta", "Ta", "Ta", "Ta", "N", "N", "Ta", "Ta", "Ta", "Ta", "Ta", "Ta", "N", "N", "N", "N", "Ta", "Ta", "Ta", "Ta", "Ta", "Ta", "N", "N", "Au", "Au", "Au", "Au", "Au", "Au", "Au", "Au", "Au", "Au", "Au", "Au", "Au", "Au", "Au", "Au", "Au", "Au", "Au", "Au", "Au", "Au", "Au", "Au", "Au", "Au", "Au", "Au", "Au", "Au", "Au", "Au", "Au", "Au", "Au", "Au", "Au", "Au", "Au", "Au", "Au", "Au", "Au", "Au", "Au", "Au", "Au", "Au"], "positions_angstrom": [[-5.259, 1.602, 5.676], [-12.475, 1.602, 5.676], [-8.592, -3.21, 5.649], [-7.167, 3.865, 5.649], [-10.634, -0.716, 5.649], [-3.417, -0.716, 5.649], [-8.851, -5.278, 5.5], [-7.426, 1.796, 5.5], [-12.713, -0.562, 5.501], [-5.496, -0.562, 5.501], [-4.311, 4.387, 5.88], [-5.735, -2.687, 5.88], [-2.342, 1.981, 5.88], [-9.558, 1.981, 5.88], [-7.58, -0.298, 5.95], [-6.156, 6.776, 5.95], [-9.099, -1.542, 6.813], [-7.674, 5.533, 6.813], [-10.605, -2.775, 7.81], [-9.181, 4.3, 7.81], [-8.698, -5.167, 7.843], [-7.274, 1.908, 7.843], [-12.574, -0.433, 7.844], [-5.357, -0.433, 7.844], [-4.104, 4.486, 7.971], [-5.528, -2.589, 7.971], [-2.204, 2.166, 7.97], [-9.42, 2.166, 7.97], [-2.381, 0.018, 8.198], [-9.597, 0.018, 8.198], [-6.243, 4.736, 8.197], [-7.668, -2.338, 8.197], [-4.323, 2.368, 8.208], [-11.54, 2.368, 8.208], [-5.792, 1.166, 9.18], [-7.217, -5.908, 9.18], [-7.26, -0.033, 10.196], [-0.041, -0.037, 10.186], [-3.89, 4.686, 10.149], [-5.315, -2.393, 10.156], [-1.97, 2.328, 10.141], [-9.179, 2.336, 10.161], [-2.167, 0.176, 10.35], [-9.374, 0.185, 10.382], [-6.04, 4.91, 10.366], [-7.458, -2.153, 10.366], [-6.248, 2.763, 10.505], [-7.655, -4.308, 10.484], [-4.319, 0.406, 10.497], [-11.519, 0.406, 10.49], [-9.588, -1.946, 10.551], [-8.173, 5.119, 10.558], [-11.072, -3.172, 11.536], [-3.86, -3.155, 11.575], [-3.962, 2.641, 12.341], [-5.404, -4.42, 12.372], [-2.026, 0.291, 12.497], [-9.24, 0.372, 12.568], [-5.845, 5.018, 12.526], [-7.287, -2.062, 12.538], [-6.04, 2.898, 12.634], [-7.464, -4.2, 12.597], [-4.151, 0.572, 12.626], [-11.364, 0.578, 12.604], [-11.554, -1.521, 12.803], [-4.412, -1.49, 12.81], [-9.529, -4.011, 12.759], [-8.151, 3.11, 12.863], [-6.274, 0.806, 12.964], [-13.468, 0.75, 12.904], [-7.714, -0.43, 13.559], [-0.522, -0.429, 13.56], [-14.524, 4.365, 15.11], [-12.005, 5.946, 15.183], [-10.083, 8.036, 15.283], [-17.27, 3.4, 14.767], [-12.562, 1.9, 15.312], [-10.369, 3.591, 14.848], [-8.186, 5.358, 14.769], [-15.42, 1.396, 14.99], [-16.298, 6.69, 15.213], [-14.198, 8.612, 15.19], [-11.996, 10.358, 15.312], [-18.912, 5.55, 15.058], [-16.449, 4.705, 17.253], [-14.225, 6.429, 17.19], [-12.134, 8.217, 17.235], [-9.971, 10.064, 17.263], [-14.539, 2.409, 17.317], [-12.317, 4.079, 17.199], [-10.101, 5.798, 17.153], [-8.062, 7.63, 17.228], [-12.594, -0.039, 17.306], [-10.411, 1.745, 17.218], [-8.306, 3.559, 17.22], [-6.247, 5.419, 17.173], [-14.4, 4.413, 19.253], [-12.239, 6.182, 19.253], [-10.079, 7.95, 19.253], [-16.56, 2.644, 19.253], [-12.469, 2.055, 19.253], [-10.309, 3.823, 19.253], [-8.148, 5.592, 19.253], [-14.629, 0.286, 19.253], [-16.33, 6.771, 19.253], [-14.17, 8.54, 19.253], [-12.01, 10.308, 19.253], [-18.491, 5.002, 19.253], [-16.445, 4.708, 21.303], [-14.285, 6.476, 21.303], [-12.125, 8.245, 21.303], [-9.964, 10.014, 21.303], [-14.514, 2.35, 21.303], [-12.354, 4.118, 21.303], [-10.194, 5.887, 21.303], [-8.034, 7.656, 21.303], [-12.584, -0.009, 21.303], [-10.424, 1.76, 21.303], [-8.263, 3.529, 21.303], [-6.103, 5.297, 21.303]]}, "notes_on_the_results": {"warnings": ["The first layer's atoms have moved sideways against one another by 0.5 Å in rms, so that layer has turned or rearranged under the rest of the film, and the results are for that structure. In PET-MAD this placing takes 2.20 J/m² to part, against a median of 2.20 for all 16."]}, "run_times": ["search of a film's placings with PET-MAD (120 atoms): 100 s on 16 vCPUs (AMD EPYC).", "r²SCAN+rVV10 relaxation of a slab, 5 runs (48 to 120 atoms): 49 to 679 s each on 16 vCPUs (Intel Xeon)."]}